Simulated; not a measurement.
{"formula": "AgMo3O6(PO4)2", "space_group": "P2_1/m", "property": "magnetic ground state among collinear orders", "method": {"name": "r²SCAN+U (U = 2.7 eV on Mo)", "program": "dft", "known_error": "On oxides and halides with a U in our tests, it told rightly whether a magnet has a net moment or is an antiferromagnet in 158 of 184, missed measured ordered moments by 0.3 μB on average, and gave an order to 10 of 11 that really have none. Its competing phases and elements may have used one too. Put on one zero, their energies agreed within 0.13 meV per atom in nine of ten, but about one magnetic run in fifty ended in another state."}, "notes": ["The moments are spins alone, and a site's is that within a sphere whose radius is about 0.4 of its atom's shortest bond. That holds only a third to three quarters of a 4d or 5d ion's spin.", "A label such as Mo2 counts that element's sites, in the structure's order.", "The gap in r²SCAN+U may be too narrow, but a U on Mo or W can also open a gap in a crystal that is really a metal.", "A U can give moments to a compound with one d electron that really has none, as it does the metal SrVO₃, and VO₂, whose ions really pair."], "caution": "Some of these results are doubtful; see the notes after them.", "values": {"magnetic_order": "ferromagnetic", "kind_of_order_is_decided_in_this_method": false, "net_moment_μB_per_formula_unit": 1.0, "magnetisation_T": 0.045, "site_moments_μB": {"Mo2": 0.41, "Mo3": 0.05, "O6": -0.05, "O7": -0.09}, "list_of_orders": [{"order": "spins opposed in half of the Mo2–Mo2 pairs at 5.13 Å, half at 5.24 Å and half at 10.25 Å", "energy_meV_per_magnetic_atom": -0.6}, {"order": "parallel spins", "energy_meV_per_magnetic_atom": 0}, {"order": "spins opposed in none of the Mo2–Mo2 pairs at 5.13 Å, none at 5.24 Å and all at 10.25 Å", "energy_meV_per_magnetic_atom": 0.0}, {"order": "spins opposed in none of the Mo2–Mo2 pairs at 5.13 Å, all at 5.24 Å and none at 10.25 Å", "energy_meV_per_magnetic_atom": 0.0}, {"order": "spins opposed in all of the Mo2–Mo2 pairs at 5.13 Å, none at 5.24 Å and all at 10.25 Å", "energy_meV_per_magnetic_atom": 0.1}]}, "structure": {"cell": {"a": 8.147, "b": 6.404, "c": 10.541, "beta": 110.93}, "sites": [["Ag", "2e", -0.016, 0.25, 0.2333], ["Mo", "2e", 0.3292, 0.25, 0.8765], ["Mo", "2e", 0.7485, 0.25, 0.5059], ["Mo", "2e", 0.7647, 0.25, 0.8289], ["P", "2e", 0.3435, 0.25, 0.5607], ["P", "2e", 0.3775, 0.25, 0.1999], ["O", "2e", 0.2747, 0.25, 0.6782], ["O", "2e", 0.4452, 0.25, 0.0814], ["O", "2e", 0.5332, 0.25, 0.3329], ["O", "2e", 0.5443, 0.25, 0.6139], ["O", "2e", 0.5696, 0.25, 0.8836], ["O", "2e", 0.8736, 0.25, 0.7022], ["O", "2e", 0.9026, 0.25, 0.4345], ["O", "2e", 0.9369, 0.25, 0.9756], ["O", "4f", 0.2079, 0.0307, 0.8709], ["O", "4f", 0.2581, 0.06, 0.1906], ["O", "4f", 0.2693, 0.0594, 0.4706]], "relaxed_in": "r²SCAN+U (U = 2.7 eV on Mo)", "starting_structure": "a measured one from the Crystallography Open Database"}, "ground_state": {"method": "r²SCAN+U", "program": "dft", "energy_above_hull_meV_per_atom": 4}, "notes_on_the_results": {"notes": ["By their coarse meshes of k-points, the list's energies can be several meV off.", "The lowest orders that were compared lie within 1 meV per magnetic atom of each other, so in this method the crystal would order only below about 10 K, if at all, unless other pairs of spins couple more strongly.", "The magnetic order is undecided, since the lowest states are too close to rank with confidence. One of them has opposed spins and no net moment, and the values are for another.", "No state is clearly lower than this one, of those found from ten collinear starts. The list's distances and energies, per magnetic atom, are from rougher runs with fewer k-points, on the structure relaxed from parallel spins. With the full k-points, and relaxed only where that promised a gain, the best other state lies 0.6 meV per magnetic atom lower. That is so slight that parallel spins are shown by convention. The gap depends on the order: in r²SCAN+U and on the same k-points, another state, with opposed spins and no net moment, has a gap that is 0.16 eV wider. The list leaves out further states, from 0.0 up. The atoms that count as magnetic here are 1/3 of the Mo.", "The electrons with a U may settle in several states, and this is the lowest that a search found in this cell."]}}